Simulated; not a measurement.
{"formula": "Rb3K3Bi2", "space_group": "P3m1", "property": "refractive index and optical absorption", "method": {"name": "r²SCAN+rVV10 by independent particles, moved to HSE06's gap, without excitons, local fields, phonons or spin–orbit coupling", "program": "dft", "known_error": "In our test on PbTe, whose gap spin–orbit coupling nearly closes, this method falsely made it a solar cell of 28% efficiency."}, "notes": ["If p, d or f levels of Bi form a band edge, spin–orbit coupling mixes them, which can shrink the spread between polarisations.", "The remaining notes are on the crystal's structure and ground state.", "Without spin–orbit coupling, the gap in r²SCAN+rVV10 of a compound of Pb, Bi or Po can be far wider than the real one, as it is in PbTe and Bi₂Te₃.", "With spin–orbit coupling a gap in r²SCAN+rVV10 is usually too narrow, so it needn't be nearer the real one than the gap without."], "caution": "Some of these results are doubtful; see the notes after them.", "values": {"refractive_index_at_long_wavelengths": 2.88, "electronic_permittivity": 8.27, "refractive_index_at_589_nm": 2.41, "refractive_index_at_589_nm_by_polarisation": {"across c": 2.34, "along c": 2.53}, "birefringence_at_long_wavelengths": 0.28, "birefringence_at_589_nm": 0.186, "abbe_number": null, "onset_of_direct_absorption_at_1_per_μm_eV": 0.53, "onset_above_band_gap_eV": 0.19, "onset_of_direct_absorption_at_10_per_μm_eV": 1.65, "direct_absorption_at_589_nm_per_μm": 28, "efficiency_of_an_ideal_solar_cell_0.5_μm_thick_by_direct_absorption_percent": 6.7}, "structure": {"cell": {"a": 6.342, "c": 10.921}, "sites": [["Rb", "1a", 0, 0, 0], ["Rb", "1a", 0, 0, 0.4849], ["Rb", "1b", "1/3", "2/3", 0.6586], ["K", "1b", "1/3", "2/3", 0.3241], ["K", "1c", "2/3", "1/3", 0.1628], ["K", "1c", "2/3", "1/3", 0.8252], ["Bi", "1b", "1/3", "2/3", -0.0025], ["Bi", "1c", "2/3", "1/3", 0.4911]], "relaxed_in": "r²SCAN+rVV10", "starting_structure": "a calculated one from the Open Quantum Materials Database"}, "ground_state": {"method": "r²SCAN+rVV10", "program": "dft", "energy_above_hull_meV_per_atom": 35, "magnetic_order": "none"}, "notes_on_the_results": {"notes": ["Spin–orbit coupling takes much of HSE06's gap, so this spectrum, which lacks it, may be far from the real one.", "Every transition is moved up by 0.10 eV, which makes the least direct gap 0.40 eV, as in HSE06. The band gap in HSE06 is 0.34 eV, and without phonons nothing is absorbed between the two.", "The transition across r²SCAN+rVV10's least direct gap, at Γ, is allowed: its Kane energy 2|p|²/m is 1.43 eV, as a mean over polarisations (0.00 across c and 4.3 along c).", "Some polarisation reaches 1 per μm at 0.42 eV, and at 0.60 eV all of them do, a spread of 0.18 eV. By axis, it is first reached at 0.60 eV across c and 0.42 eV along c.", "Up to 7 eV, the mean ε₂, smoothed by 0.1 eV, has peaks of 8.2 at 1.9 eV, 10 at 2.8 eV, 7.3 at 3.3 eV and 2.4 at 6.6 eV.", "Light of 589 nm lies above the direct gap, so the index there is the real part of a complex one, which we haven't tested and which can change fast with the wavelength. The mean index doesn't rise from 656 nm to 486, where it is 3.17 and 2.97, so it has no Abbe number.", "Sunlight (AM1.5G) offers 67.9 mA/cm² above the band gap of 0.34 eV, of which a film 500 nm thick on a mirror, with no reflection at its front, absorbs 64.8 by direct transitions. With only the radiative loss of a perfect absorber with that gap, a film's efficiency would be 6.7%.", "Spin–orbit coupling, which is left out, leaves little or no band gap, and may move the onsets too. A solar cell's efficiency could be far from this one.", "The onsets share the error of HSE06's gap. In our tests on 27 semiconductors to which it gave under 1 eV, HSE06 missed the measured gap by 0.2 eV on average.", "The remaining notes are on the crystal's structure and ground state.", "Spin–orbit coupling takes the ground state's density of states at the Fermi level from 0.00 to 1.03 per eV per atom."]}, "run_times": {"this_property": ["HSE06 single point with band energies, 3 runs (8 atoms, 75 k-points): from 61 s (bands at 6 k-points) to 91 s (bands at 4 k-points) on 16 vCPUs (Intel Xeon), summing to 3.8 min.", "r²SCAN+rVV10 single point with independent-particle optics (8 atoms, 144 k-points, 105 bands, k·p interpolation between the k-points): 90 s on 4 vCPUs (Intel Xeon).", "r²SCAN+rVV10 single point with independent-particle optics (8 atoms, 144 k-points, 1 k-point for the optics, 13 empty bands): 60 s on 4 vCPUs (Intel Xeon).", "Together these used 71 vCPU-minutes."]}}